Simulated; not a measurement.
{"formula": "ZrNbNiP", "space_group": "P2_1/m", "property": "plasma frequency and Fermi velocity", "method": {"name": "r²SCAN", "program": "The DFT code and BoltzTraP2 26.3.1", "known_error": "In our tests on 28 metals, its plasma frequencies missed the measured ones by 13% in the median and were mostly too high, most of all in the magnets Fe and FeSn, at 1.7 and 2.6 times the measured."}, "notes": ["BoltzTraP2 interpolated the bands from 445 irreducible k-points. The sums over the Fermi surface are at 300 K, without spin–orbit coupling. The plasma frequency is Drude's, unscreened. All electrons are taken to have one mean free path λ, which isn't calculated. Correlations that make electrons heavier are left out."], "structure": {"cell": {"a": 5.147, "b": 3.567, "c": 7.217, "beta": 110.41}, "sites": [["Zr", "2e", 0.2031, 0.25, 0.4197], ["Nb", "2e", 0.2006, 0.25, 0.9269], ["Ni", "2e", 0.6399, 0.25, 0.7987], ["P", "2e", 0.6408, 0.25, 0.277]], "relaxed_in": "r²SCAN", "starting_structure": "a calculated one from the Open Quantum Materials Database"}, "values": {"plasma_frequency_eV": 3.59, "rms_fermi_velocity_1e5_m_per_s": 3.1, "resistivity_times_mean_free_path_1e-16_ohm_m2": 12.8, "lowest_plasma_frequency_eV": 2.31, "highest_plasma_frequency_eV": 4.94, "resistivity_times_mean_free_path_along_best_axis_1e-16_ohm_m2": 6.95, "resistivity_times_mean_free_path_along_worst_axis_1e-16_ohm_m2": 28.3}, "ground_state": {"method": "r²SCAN", "program": "dft", "energy_above_hull_meV_per_atom": 54, "magnetic_order": "none"}, "notes_on_the_results": {"notes": ["The plasma frequency is 4.94 eV along b, 3.00 at 14° from [10−1] and 2.31 at 6° from [101], with a root mean square of 3.59. On their own k-mesh, these sums have 0.80 states per eV and atom at the Fermi level.", "The resistivity times λ is 6.95 × 10⁻¹⁶ Ω m² along b, 18.3 at 20° from a and 28.3 at 20° from the normal to the ab plane, with a harmonic mean of 12.8."]}, "run_times": {"this_property": ["r²SCAN single point with band energies, 3 runs (8 atoms, 336 k-points): from 11 s (bands at 180 k-points) to 16 s (bands at 320 k-points) on 16 vCPUs (AMD EPYC), summing to 41 s.", "BoltzTraP2, band interpolation and Boltzmann transport, 2 runs (8 atoms, 5 bands): 4 s (180 irreducible k-points) and 5 s (445 irreducible k-points) on 4 vCPUs (AMD EPYC).", "Together these used 12 vCPU-minutes."]}}